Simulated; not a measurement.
{"formula": "AgAlTeSe", "space_group": "I2_12_12_1", "property": "self-trapping of a carrier as a small polaron", "of": {"carrier": "electron"}, "method": {"name": "r²SCAN+rVV10 supercell at one k-point, searched from several distortions in PBEsol, with the carrier's self-interaction avoided by taking its energy from an orbital of the distorted, neutral cell and its forces from a run with a twentieth of it", "program": "VASP 6.6.1, with our DFT code for the permittivities", "known_error": "In 34 cases in oxides and halides, of which only three were free holes, it agreed with measurement on whether a carrier traps itself."}, "notes": ["A starting distortion around a single atom was calculated for Al and Ag, and for no other element.", "The values leave out spin–orbit coupling.", "The remaining notes are on the crystal's structure and ground state.", "r²SCAN+rVV10 puts Cu's and Ag's filled d levels too high, so such a compound's gap is typically 0.6 to 1.1 eV too narrow, and can close.", "With spin–orbit coupling a gap in r²SCAN+rVV10 is usually too narrow, so it needn't be nearer the real one than the gap without."], "structure": {"cell": {"a": 6.078, "b": 6.281, "c": 11.382}, "sites": [["Ag", "4c", 0, 0.25, 0.1107], ["Al", "4c", 0, 0.25, 0.6164], ["Te", "4a", 0.7328, 0, 0.25], ["Se", "4b", 0.25, 0.9593, 0]], "relaxed_in": "r²SCAN+rVV10", "starting_structure": "a calculated one, made by putting other elements into a structure from the Materials Project or the Crystallography Open Database and relaxing it with the learned potential PET-OMat"}, "values": {"trapping_energy_eV": 0.0}, "ground_state": {"method": "r²SCAN+rVV10", "program": "our DFT code", "energy_above_hull_meV_per_atom": 27, "magnetic_order": "none"}, "notes_on_the_results": {"notes": ["The supercell has 48 atoms, and its images lie 11.4 Å apart. In that cell, at one mean-value k-point, away from Γ, VASP relaxed three starting distortions with PBEsol, in which none bound the electron, and then the likeliest of them with r²SCAN+rVV10. In r²SCAN+rVV10, at that k-point, the undistorted cell's lowest empty orbital is 33% on Ag, 31% on Se, 19% on Te and 17% on Al, counting only what lies within spheres about the atoms, which would miss much of it if it is s-like.", "No self-trapped electron was found. From the likeliest starting structure it spread too far to count as localised in both functionals, even when the forces that it exerts on the atoms were artificially increased. So the trapping energy is given as 0. A large polaron, wider than the cell, isn't ruled out."]}, "run_times": {"this_property": ["Our DFT code, r²SCAN single point, 2 runs (8 atoms): 12 s (48 k-points) and 19 s (180 k-points) on 4 vCPUs (AMD EPYC).", "Our DFT code, r²SCAN single point with band energies, 2 runs (8 atoms, 48 k-points): 9 s (bands at 4 k-points) and 21 s (bands at 76 k-points) on 4 vCPUs (AMD EPYC).", "Our DFT code, r²SCAN DFPT Γ-point phonons, permittivity and Born charges with their ground state (8 atoms, 72 k-points, 6×6×6 k-mesh for the density and further k-points of its own for the field's response): 56 s on 16 vCPUs (AMD EPYC).", "pydefect, finite-size charge corrections: 3 s on 4 vCPUs (Intel Xeon)."]}}